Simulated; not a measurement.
{"formula": "AlPS4", "space_group": "C2/m", "property": "band gap", "method": {"name": "HSE06, without phonons or spin–orbit coupling, but for the values that name the coupling", "program": "dft", "known_error": "In our tests on 150 semiconductors to which it gave 1 to 4 eV, HSE06 missed the measured gap by 0.3 eV on average, and was up to about 1 eV too narrow in ionic ones."}, "notes": ["HSE06's band edges were sought on its k-mesh, at points where the ground state's bands lie at or near their edges, and where its own levels pointed to a narrower gap. So a place that symmetry doesn't fix is usually taken from those bands, and is only rough.", "Coordinates of k are in the reciprocal axes of the conventional cell."], "structure": {"cell": {"a": 10.894, "b": 7.305, "c": 6.149, "beta": 91.36}, "sites": [["Al", "4g", 0, 0.2431, 0], ["P", "4i", 0.2015, 0, 0.8404], ["S", "4i", 0.1316, 0, 0.1516], ["S", "4i", 0.393, 0, 0.8084], ["S", "8j", 0.1329, 0.2317, 0.7036]], "relaxed_in": "r²SCAN+rVV10", "starting_structure": "a calculated one from the Open Quantum Materials Database"}, "values": {"band_gap_eV": 2.99, "gap_type": "indirect", "valence_top_at": "near k = (0, 0.37, 0)", "conduction_bottom_at": "near k = (0.16, 0, −0.3)", "least_direct_gap_eV": 3.18, "least_direct_gap_at": "near k = (0.12, 0, −0.23)", "band_gap_with_spin_orbit_eV": 2.99}, "ground_state": {"method": "r²SCAN+rVV10", "program": "dft", "energy_above_hull_meV_per_atom": 7, "band_gap_eV": 2.29, "magnetic_order": "none"}, "notes_on_the_results": {"notes": ["Spin–orbit coupling doesn't change the gap in r²SCAN on this structure, and so is taken not to change HSE06's.", "The remaining notes are on the crystal's structure and ground state.", "The crystal lies 7 meV per atom above another structure of this formula, one built by analogy with a form of GaPS₄, in space group P2_1/c."]}, "run_times": {"this_property": ["HSE06 single point with band energies (12 atoms, 50 k-points, bands at 6 k-points): 24 s on 16 vCPUs (Intel Xeon).", "r²SCAN single point, 2 runs (12 atoms): 8 s (48 k-points) and 17 s (150 k-points) on 4 vCPUs (Intel Xeon).", "r²SCAN single point with band energies, 2 runs (12 atoms, 48 k-points): 5 s (bands at 69 k-points) and 6 s (bands at 100 k-points) on 16 vCPUs.", "r²SCAN single point with band energies, 2 runs (12 atoms, 48 k-points): 14 s (bands at 30 k-points) and 15 s (bands at 46 k-points) on 4 vCPUs (Intel Xeon).", "r²SCAN+SOC single point with band energies (12 atoms, 48 k-points, with a search for the band edges over many further k-points): 6 s on 16 vCPUs (AMD EPYC).", "Together these used 15 vCPU-minutes.", "Of these, the runs added for a study of the band edges with spin–orbit coupling (methods run: r²SCAN, r²SCAN+SOC) used 8.1 vCPU-minutes.", "A calculation may also rest on runs that weren't added for it."]}}